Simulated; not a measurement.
{"property": "binding of a point defect to a dislocation", "host": "Si", "host_structure": "diamond-cubic", "dislocation": "Lomer edge dislocation", "burgers_vector": "1/2⟨110⟩, 3.85 Å long", "line": "⟨110⟩", "glide_plane": "{001}", "form": "5/7 ring (rings as seen along the line)", "defect": "interstitial O", "series": ["Interstitials at the Lomer edge dislocation in Si, by defect", "Interstitial O at the dislocations of Si, by dislocation", "Interstitial O at the Lomer edge dislocation in diamond-cubic elements, by host"], "definition": "The defect's energy in the perfect crystal less that at its best place found at the core, each over the same cell without it, so that a positive value means attraction. The defect is defined by the atoms added and removed, and may take any shape. The main value has the Fermi level at the middle of each method's own gap, and on each side the charge that HSE06 makes stable there, among those found. The cores' own bands keep their filling.", "cell": "A periodic cell of 560 atoms, 15.4 Å long along the line, has two straight dislocations of opposite sign. Each lies 19 Å from the nearest other, and the cell was strained to cancel its mean stress, except along the line. One dislocation takes the defect.", "method": "Plane-wave PAW DFT in our DFT code, at 0 K, with no vibrations or spin–orbit coupling. Every run has a cutoff of 330 eV (the middle of its fade, and below the program's default for many elements) and Gaussian smearing of 0.01 eV. r²SCAN relaxed the structures, at its own lattice. The values in HSE06 and a dielectric-dependent r²SCAN hybrid (8.5% exact exchange, which is 1/ε∞ in r²SCAN) are single points on those. Each supercell's energy follows our DFT code's search for lower electronic states, magnetic ones included. The reference is a perfect supercell of 576 atoms with the same length along the line. Forces are under 0.02 eV/Å, at the k-point (¼, ¼, ¼). Charged cells have Kumagai and Oba's correction, with r²SCAN's static permittivity (a mean of 11.7), and the two cells are aligned by the potential at the atoms farthest from the cores. A charge counts only where our own test finds its carriers bound to the defect, and not spread through the cell or along a core. A carrier that only a hybrid's own relaxation would trap is missed.", "search": "At the core the learned potential PET-MAD made 96 relaxations, from unlike hollows and other places and from random leaps. At each charge of the main search another learned potential relaxed 76 starts. In 48 more in all, the interstitial had changed places with a near atom. DFT relaxed 6 structures: the lowest of those, and at other charges its own lowest. The perfect crystal was searched likewise, with 1 in DFT.", "known_errors": "This kind of calculation missed its small check against measurements. In Si, r²SCAN binds neutral O 44% and neutral B 90% more strongly than measured, and neutral Au 53% more weakly, though measurements average over sites. A weaker check of sites, mostly against images of nitride alloys, passed with 9 of 10: in eight cases in GaN, AlN and diamond (four from one experiment) r²SCAN puts the solute on the observed side of the core, as its size alone would, and in GaN it picks the dislocation that gathers more Al, but not the one that gathers more Mg. Binding energies in other hosts, and the charge levels, are unchecked. In 15 repeats, a cell with 1.8 times the atoms changed r²SCAN's binding by 0.025 eV (3%) on average, and by up to 0.08 eV (20%) for a charged dopant in GaAs. In 5, a longer line changed it by 0.016 eV (1%) on average. In 29 random cases, two searches from different seeds, one twice as wide and neither with exchanges of atoms, gave main values within 0.05 eV in 25. For a vacancy and an interstitial in SiC they differed by 0.6 and 0.7 eV (19 and 66%). In 6 cases the energy at some charge differed by over 0.1 eV, so the other charges and the levels are less sure. On 67 bindings in 14 semiconductors, r²SCAN in VASP differed by 0.024 eV (2%) on average, and at most by 0.18 eV (43%), for Cu in InP. That leaves out five in which VASP ended in another spin state, and those in which it gave no value. In 58 tests of r²SCAN, PBEsol and RPBE on small cells, these settings gave forces within 0.5% of those at 600 eV with the default cores.", "doubts": ["Some of these results are doubtful; see the notes after them."], "charge": {"at_the_core": 0, "in_the_perfect_crystal": 0}, "binding_energy_eV": {"r²SCAN": 1.5, "HSE06": 1.53, "dielectric-dependent r²SCAN hybrid": 1.53}, "by_charge": {"+2": {"r²SCAN at the core": "leaves holes in a band", "r²SCAN in the perfect crystal": "not calculated"}, "0": {"r²SCAN at the core": "2 Si at 1.65–1.66 Å, 0.0 μB", "r²SCAN in the perfect crystal": "2 Si at 1.61 Å, 0.0 μB", "binding_eV": {"r²SCAN": 1.5, "HSE06": 1.53}}, "−2": {"r²SCAN at the core": "leaves electrons in a band", "r²SCAN in the perfect crystal": "not calculated"}}, "charge_levels": {"about": "Transitions between the charges that count, in eV above the perfect crystal's valence edge, so with no shallow, hydrogen-like ones. HSE06 has only the charges that r²SCAN makes stable in or near its gap, at the core or in the crystal. The core's are given only within the window in which the clean core stays neutral, as judged by the clean array's bands and by opening a bond to trap two carriers.", "r²SCAN": {"crystal's_gap": 0.77, "in_the_perfect_crystal": "none found", "window": [0.21, 0.54], "at_the_core": "none found", "binding_eV_with_the_Fermi_level_at_the_window's_ends": [1.5, 1.5]}, "HSE06": {"crystal's_gap": 1.15, "in_the_perfect_crystal": "none found", "window": [0.23, 0.93], "at_the_core": "none found", "binding_eV_with_the_Fermi_level_at_the_window's_ends": [1.53, 1.53]}}, "structures_in_r²SCAN": {"about": "Of the main states. Atoms are given in Å from the guest, with z along the line, and at the core y normal to {001}. The crystal's nearest neighbours are 2.36 Å apart. An interstitial's clean site is the six nearest atoms of the clean cell. A Löwdin charge depends on its basis, and suits only a comparison of the two places.", "clean_core": {"period_ang": 3.85, "in_7.70_ang_of_line": {"rings_of_3_4_5_or_7_atoms": {"5": 4, "7": 4}, "atoms_without_their_four_usual_neighbours": {}}, "shortest_and_longest_bonds_ang": {"Si–Si": [2.27, 2.56]}, "least_and_greatest_bond_angle_deg": [96, 129]}, "at_the_core": {"ang_from_the_core's_middle": 2.4, "side": "away from the extra half-plane (stretched)", "clean_site's_Voronoi_volume_percent_over_the_crystal's": 9.9, "electron's_potential_energy_at_the_clean_site_over_the_far_atoms'_eV": -0.41, "nearest_atoms": "2 Si at 1.65–1.66 Å", "host_atoms_that_moved_over_0.3_bonds": 0, "Lowdin_charge_e": -0.79, "moment_added_to_the_cell_muB": 0.0, "atoms": ["O 0.00 0.00 0.00", "Si 1.27 -1.05 0.00", "Si -1.58 0.51 0.00", "Si -1.80 1.75 1.98", "Si -1.80 1.75 -1.98", "Si 1.06 -2.43 1.95", "Si 1.06 -2.43 -1.95", "Si 3.37 0.27 0.00", "Si -3.25 -1.14 0.00", "Si -0.23 3.45 1.92", "Si -0.23 3.45 -1.92", "Si -1.29 0.32 3.84", "Si 0.99 -0.90 3.83", "Si -1.29 0.32 -3.84", "Si 0.99 -0.90 -3.84"]}, "in_the_perfect_crystal": {"nearest_atoms": "2 Si at 1.61 Å", "host_atoms_that_moved_over_0.3_bonds": 0, "Lowdin_charge_e": -0.81, "moment_added_to_the_cell_muB": 0.0, "relaxation_volume_from_the_cell's_pressure_ang3": 12.3, "atoms": ["O 0.00 0.00 0.00", "Si 0.61 -0.45 -1.42", "Si -0.90 0.61 1.19", "Si 0.36 -0.28 2.93", "Si 2.75 0.46 -1.22", "Si 0.46 -2.77 -1.21", "Si -0.77 2.93 0.92", "Si -3.03 -0.28 0.92", "Si -0.70 0.47 -3.10", "Si 2.59 0.49 2.74", "Si 3.71 -0.31 0.80", "Si 0.38 -2.63 2.74", "Si 1.51 -3.43 0.80", "Si 1.49 3.60 0.84", "Si 2.61 2.82 -1.10", "Si -2.92 -2.64 0.84", "Si -1.81 -3.43 -1.10", "Si -0.70 2.83 -3.00", "Si -1.83 3.62 -1.07", "Si -2.92 -0.31 -3.00", "Si -4.04 0.49 -1.07"]}}, "notes_on_the_results": {"doubts": ["So whatever happens over about 5 Å from a core may owe more to the cell than to a lone dislocation."]}, "run_times": ["r²SCAN relaxation of the host alone in the dipole's cell, with a search for lower electronic states, in our DFT code (560 atoms): 302 s on 32 vCPUs (AMD EPYC).", "a search of a defect's sites and shapes, with the learned potential PET-MAD, 2 runs (560 to 576 atoms): 320 to 364 s each on 16 vCPUs (AMD EPYC).", "r²SCAN relaxation of the defect in the dipole's cell, with a search for lower electronic states, in our DFT code, 6 runs (561 atoms): 303 to 489 s each on 32 vCPUs (AMD EPYC).", "relaxations with a learned potential, and not DFT, 8 runs (561 to 577 atoms): 4 to 20 s each on one shared H100.", "HSE06 single point of the defect in the dipole's cell, with a search for lower electronic states, in our DFT code (561 atoms): 46 s on one H200.", "HSE06 single point of the host alone in the dipole's cell, with a search for lower electronic states, in our DFT code (560 atoms): 49 s on one H100.", "r²SCAN relaxation of carriers that the clean core traps, in the dipole's cell, with a search for lower electronic states, in our DFT code, 2 runs (560 atoms): 529 to 591 s each on 32 vCPUs (AMD EPYC).", "dielectric-dependent r²SCAN hybrid single point of the defect in the dipole's cell, with a search for lower electronic states, in our DFT code (561 atoms): 60 s on one H200.", "dielectric-dependent r²SCAN hybrid single point of the host alone in the dipole's cell, with a search for lower electronic states, in our DFT code (560 atoms): 56 s on one H200.", "r²SCAN relaxation of the host alone in the perfect supercell, with a search for lower electronic states, in our DFT code (576 atoms): 321 s on 32 vCPUs (AMD EPYC).", "r²SCAN relaxation of the defect in the perfect supercell, with a search for lower electronic states, in our DFT code (577 atoms): 422 s on 32 vCPUs (AMD EPYC).", "HSE06 single point of the defect in the perfect supercell, with a search for lower electronic states, in our DFT code (577 atoms): 52 s on one H200.", "HSE06 single point of the host alone in the perfect supercell, with a search for lower electronic states, in our DFT code (576 atoms): 47 s on one H100.", "dielectric-dependent r²SCAN hybrid single point of the defect in the perfect supercell, with a search for lower electronic states, in our DFT code (577 atoms): 75 s on one H200.", "dielectric-dependent r²SCAN hybrid single point of the host alone in the perfect supercell, with a search for lower electronic states, in our DFT code (576 atoms): 56 s on one H200."]}